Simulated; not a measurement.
{"formula": "Hf2InC", "space_group": "P6_3/mmc", "property": "relaxed structure and ground state", "method": {"name": "LAK", "program": "VASP 6.6.1", "in_general": "The crystal is relaxed with density functional theory in VASP, a plane-wave PAW code, using LAK, a meta-GGA functional, with spin. DFT starts from a learned potential's guess (PET-MAD or PET-OMat) where that lies near the starting structure, and from the starting structure too where the guess goes far. A few collinear magnetic orders are tried wherever a moment survives, and the relaxation keeps the starting symmetry unless such an order lowers it. All this is at 0 K, for perfectly ordered crystals, without zero-point energy, spin–orbit coupling, a Hubbard U or long-range dispersion forces. VASP gives the energies, forces and stresses, and our own optimiser moves the atoms and the cell, with the stress corrected for the finite cutoff."}, "structure": {"cell": {"a": 3.344, "c": 15.018}, "sites": [["Hf", "4f", "1/3", "2/3", 0.5812], ["In", "2c", "1/3", "2/3", 0.25], ["C", "2a", 0, 0, 0]], "relaxed_in": "LAK", "starting_structure": "a calculated one from the Materials Project", "before_relaxation": {"space_group": "P6_3/mmc", "cell": {"a": 3.31, "c": 14.773}, "sites": [["Hf", "4f", "1/3", "2/3", 0.5823], ["In", "2c", "1/3", "2/3", 0.25], ["C", "2a", 0, 0, 0]]}}, "values": {"volume_Å3_per_atom": 18.18, "density_g_per_cm3": 11.05, "formation_energy_eV_per_atom": -0.731, "band_gap_eV": 0.0, "magnetic_order": "none"}, "notes_on_the_results": {"notes": ["Relaxed Hf₂InC: space group P6_3/mmc, 8 atoms in the primitive cell, 18.18 Å³ per atom, 11.05 g/cm³", "Neighbours: Hf has 3 C at 2.28 Å, 9 Hf (3 at 3.11 and 6 at 3.34 Å) and 3 In at 3.19 Å. In has 6 Hf at 3.19 Å and 6 In at 3.34 Å [anticuboctahedron]. C has 6 Hf at 2.28 Å [CHf₆ octahedron, angles 86 to 94°].", "Formation energy: −0.731 eV per atom, from hcp Hf (space group P6_3/mmc), tetragonal In (space group I4/mmm) and graphite (space group P6_3/mmc).", "Magnetism: no moments. No lower state came from starting with parallel spins.", "Band gap (LAK): none, so it is a metal. The density of states at the Fermi level, averaged over about 0.1 eV, is 0.23 per eV per atom."]}, "run_times": {"this_calculation": ["VASP, LAK single point, 4 runs (8 atoms): from 1.9 min (300 k-points, light settings) to 19 min (300 k-points, spin-polarised, light settings) on 4 vCPUs (AMD EPYC), summing to 26 min.", "The learned potential PET-OMat, finite-difference Hessian to precondition DFT's relaxation (8 atoms): 8 s on 4 vCPUs (AMD EPYC).", "VASP, LAK relaxation (8 atoms, 162 k-points, 4 steps): 7.4 min on 4 vCPUs (AMD EPYC).", "VASP, LAK single point with band energies (8 atoms, 432 k-points, bands at 96 k-points): 2.8 min on 16 vCPUs (AMD EPYC).", "Together these used 3.0 vCPU-hours."]}}